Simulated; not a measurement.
{"formula": "Y6Pt13Al4", "space_group": "Im-3m", "property": "surface energy and work function", "of": {"face": "(1 0 0)", "terminations": ["4 Pt, with Y at 0.19 Å beneath it as cut", "Y4Pt5, with 4 Pt at 1.70 Å beneath it as cut"]}, "method": {"name": "r²SCAN on a slab", "program": "dft", "known_error": "In our r²SCAN tests, work functions were 0.2 eV too low on average and up to 0.7 (37 faces of 16 crystals), and five elements' mean surface energies within 21% of measurement; compounds' are untested."}, "notes": ["The surface stress is rough: in our test on one face of a metal, it went from 0.8 to 1.9 N/m with the mesh and the thickness.", "The cut breaks 18.9 Y–Pt (2.85 to 3.06 Å), 8.9 Pt–Pt (2.75 Å) and 4.4 Pt–Al (2.55 Å) bonds per nm², for the two new faces together.", "The slab's two sides differ, so its energy and stress are their means, and any pair of numbers is in the order of the terminations.", "The slab is bare and stoichiometric. A learned potential (PET-OMat) chose its cut and starting positions, from which r²SCAN relaxed it, with its middle held. A reconstruction may have been missed, and no other thickness was tried.", "The values leave out spin–orbit coupling."], "values": {"mean_surface_energy_J_per_m2": 1.63, "work_function_eV": [4.21, 3.55], "mean_tensile_surface_stress_averaged_over_directions_N_per_m": 0.8, "outer_atoms_move_out_from_slab_middle_A": [{"Pt": -0.2}, {"Y": -0.11, "Pt": -0.1}]}, "structure": {"cell": {"a": 9.486}, "sites": [["Y", "12e", 0.3005, 0, 0], ["Pt", "2a", 0, 0, 0], ["Pt", "24h", 0, 0.3204, 0.3204], ["Al", "8c", 0.25, 0.25, 0.25]], "relaxed_in": "r²SCAN", "starting_structure": "a measured one from the Crystallography Open Database", "slab": {"atoms": 69, "thickness_A": 14.2, "surface_cell": {"a": 9.49, "b": 9.49, "gamma": 90.0}}}, "ground_state": {"method": "r²SCAN", "program": "dft", "energy_above_hull_meV_per_atom": 0, "magnetic_order": "none"}, "run_times": {"this_property": ["The learned potential PET-OMat, first guess at the structure, which DFT may not use (23 atoms): 12 s on 4 vCPUs (AMD EPYC).", "The learned potential PET-OMat, screening and relaxations of candidate slabs, 4 runs: from 66 s (at most 112 atoms, 1 face) to 2.6 min (at most 112 atoms, 5 faces) on 16 vCPUs, summing to 7.0 min.", "r²SCAN relaxation in a fixed cell, 5 runs (cell with vacuum): from 57 s (46 atoms, 25 k-points, 5 steps) to 2.2 min (69 atoms, 15 k-points, 5 steps) on 16 vCPUs (AMD EPYC), summing to 7.2 min.", "r²SCAN single point, 9 runs: from 46 s (23 atoms, 490 k-points) to 2.5 min (69 atoms, 35 k-points, cell with vacuum) on 16 vCPUs (AMD EPYC), summing to 14 min.", "Together these used 7.5 vCPU-hours.", "These runs were for 5 cuts of its faces together."]}}